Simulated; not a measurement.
{"formula": "SrTe3O8", "space_group": "P4_2/m", "property": "point defect", "of": {"defect": "Sr vacancy"}, "method": {"name": "HSE06 supercell at one k-point, with the atoms held where r²SCAN left them after a search in PBEsol, and corrected for its size", "program": "VASP 6.6.1, with our DFT code for the band gap and the permittivities, and pydefect 0.10.1 for the correction"}, "notes": ["Charges from +2 to −2 were calculated, in a supercell of 48 atoms whose images lie 9.6 Å apart. There, at one mean-value k-point, away from Γ, VASP relaxed 15 defect structures with PBEsol, and then, with r²SCAN, the best at each charge that the defect held. A relaxation stops, often at its first step in the second functional, once it is predicted to gain under 4 meV more in the first or 8 meV in the second, and that gain is counted. One that runs out of steps may have up to 50 meV left. The size correction (after Kumagai and Oba) uses a static permittivity of 19 to 30 by axis.", "Only the nearest neighbours are listed, so longer bonds may be left out.", "The remaining notes are on the crystal's structure and ground state.", "The gap in r²SCAN is typically 20 to 30% too narrow, by our tests."], "caution": "Some of these results are doubtful; see the notes after them.", "values": {"host_band_gap_eV": 3.72, "stable_charges": null, "transition_levels": [{"charges": "0/-2", "above_valence_band_eV": null, "below_conduction_band_eV": null}]}, "structure": {"cell": {"a": 6.87, "c": 6.776}, "sites": [["Sr", "2e", 0, 0, 0.25], ["Te", "2c", 0, 0.5, 0], ["Te", "4j", 0.436, 0.2169, 0], ["O", "4j", 0.119, 0.2453, 0], ["O", "4j", 0.3231, 0.9541, 0], ["O", "8k", 0.1852, 0.5901, 0.1947]], "relaxed_in": "r²SCAN", "starting_structure": "a measured one from the Crystallography Open Database"}, "ground_state": {"method": "r²SCAN", "program": "our DFT code", "energy_above_hull_meV_per_atom": 0, "magnetic_order": "none"}, "notes_on_the_results": {"notes": ["VASP then ran HSE06 on two of the defect's structures and on the perfect cell, with the atoms held. Those are the states that were stable in r²SCAN or might become so, and the hybrid hasn't tested any other charge. The valence-band top is the perfect cell's highest level, moved by r²SCAN's step from its k-point to the true top, and the gap of 3.7 eV is HSE06's by our DFT code. These values leave out spin–orbit coupling, which narrows the ground state's gap by 0.03 eV.", "As the Fermi level rises through the gap, the defect's charge seems to go from 0 to −2. (0/−2) isn't settled: at a charge of −1, its hole might trap itself in so polar a crystal, and no distortion that would trap it was calculated. Whatever that state's energy, the charges 0 and −2 cross 0.13 eV above the valence-band top and 3.59 eV below the conduction-band bottom. The charge of 0 may not be stable at all, since the state at a charge of −1 may lie lower. No positive state was found to be stable in the gap.", "Counting from the valence-band top, the study from r²SCAN's energies, in the same gap, has (0/−1) not settled; (−1/−2) not settled. Not all of that study's levels are settled.", "At a charge of 0, one O atom nearby moves 1.4 Å, and then has 1 O at 1.47 Å, while one other O atom moves 0.7 Å towards the site. At a charge of −2, its 8 nearest O (at first 2.53 to 2.81 Å away) move about 0.05 Å outwards.", "At a charge of 0, HSE06 leaves a force of 1.2 eV/Å, net of any in the perfect cell, on an atom, so that state might gain up to some tenths of an eV by relaxing.", "The study in r²SCAN has these doubts, which the hybrid hasn't tested. Two or more of the vacancy's holes can bond the anions around it in many ways, and the search began from few of those. In our tests on cations' vacancies a wider one lowered some states by over 1 eV, and changed the stable charges of 25 of 38, mostly by adding a positive one low in the gap. So at the charges that hold that many holes the energy may be too high, and a stable charge or a level may be missing or wrong.", "HSE06 often makes so wide a gap too narrow, by a few tenths of an eV or, in the widest, by over 2 eV, so levels may lie further from one edge or both than is given, and one just inside the true gap may be missed."], "on_the_method": {"known_error": "This sort of defect wasn't checked systematically, but donors' levels deeper than 0.1 eV were 0.3 eV from measured ones on average, and anion vacancies' 0.5 eV."}}, "run_times": {"this_property": ["Our DFT code, r²SCAN single point (24 atoms, 36 k-points): 11 s on 4 vCPUs (Intel Xeon).", "Our DFT code, HSE06 single point with band energies (24 atoms, 36 k-points, bands at 1 k-point): 76 s on 16 vCPUs (AMD EPYC).", "Our DFT code, r²SCAN single point with band energies (24 atoms, 54 k-points, bands at 4 k-points): 13 s on 4 vCPUs (AMD EPYC).", "Our DFT code, r²SCAN DFPT Γ-point phonons, permittivity and Born charges with their ground state (24 atoms, 36 k-points, further k-points of its own for the field's response): 92 s on 16 vCPUs (AMD EPYC).", "pydefect, finite-size charge corrections, 15 runs: 2 to 3 s each on 4 vCPUs, summing to 42 s.", "Its runs, timed or not, include those on the perfect crystal, and the semilocal search for the defect's structures."]}}